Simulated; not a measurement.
{"formula": "Dy2Ru2O7", "space_group": "Fd-3m", "property": "band gap and magnetic moments under pressure", "method": {"name": "r²SCAN, from cells of slightly less and more volume with the shape and atoms relaxed, at 0 K", "program": "our DFT code", "known_error": "In our tests of r²SCAN on nine mostly stiff crystals without moments, the gap's dE/d ln V was on average 1.0 eV from the measured one and its dE/dP 7 meV per GPa, though a soft crystal's error per GPa can be many times that, and those tests say nothing of a magnet's slopes; none of those tests used our PAW files with 4f in the core."}, "notes": ["With 4f held in the core, the band edges are those of the other electrons, and the real crystal may have a 4f level between them.", "The remaining notes are on the crystal's structure and ground state.", "Dy is calculated as trivalent, with its 4f electrons held in the core, so their moment and levels are left out. Its PAW file is pslibrary's, regenerated with an added f projector that was set by agreement with VASP.", "r²SCAN can choose the wrong magnetic order, or give one to a crystal that really has none."], "caution": "Some of these results are doubtful; see the notes after them.", "structure": {"origin_choice": 2, "cell": {"a": 10.139}, "sites": [["Dy", "16c", 0, 0, 0], ["Ru", "16d", 0.5, 0.5, 0.5], ["O", "8a", 0.125, 0.125, 0.125], ["O", "48f", 0.4134, 0.125, 0.125]], "relaxed_in": "r²SCAN", "starting_structure": "a calculated one from the Materials Project"}, "values": {"gap_slope_with_pressure_meV_per_GPa": -3.6, "gap_slope_with_log_volume_eV": 0.76, "least_direct_gap_slope_with_log_volume_eV": 0.76, "log_moment_slope_with_log_volume": 0.39, "hydrostatic_bulk_modulus_GPa": 213}, "ground_state": {"method": "r²SCAN", "program": "our DFT code", "energy_above_hull_meV_per_atom": 0, "band_gap_eV": 0.13, "magnetic_order_without_4f_moments": "antiferromagnetic", "kind_of_order_is_decided_in_this_method": false}, "notes_on_the_results": {"notes": ["With 1% less and more volume (steps of 0.01 in ln V), and the shape and atoms relaxed, in the same magnetic order, the pressure changes by +2.18 and −2.09 GPa, which is a bulk modulus of 213 GPa.", "The r²SCAN gap changes by −8 meV when squeezed and by +8 meV when stretched, so dE/d ln V is 0.76 eV and dE/dP is −3.6 meV per GPa.", "The least direct gap changes by −7 meV when squeezed and by +8 meV when stretched, so its dE/d ln V is 0.76 eV and its dE/dP is −3.6 meV per GPa.", "The integral of the spin density's size, which is 0.32 μB per atom, changes by −0.40% when squeezed and by +0.39% when stretched, so d ln m/d ln V is 0.39.", "A slope of under 1 eV in the volume is within the method's error, so even its sign is unsure.", "The remaining notes are on the crystal's structure and ground state.", "The magnetic order is undecided, since the states that were compared may fill their orbitals differently.", "In its magnetic order, a distortion shifts atoms by up to 0.02 Å, which is averaged out in the structure that is given.", "Without a U, the gap in r²SCAN of a compound with moments on an open d shell can be several times too narrow.", "The ground state leaves out spin–orbit coupling, which is strong on Ru, and can change or remove the moments, and with them the order and any gap."]}, "run_times": {"this_property": ["Our DFT code, r²SCAN relaxation in a fixed cell, 5 runs (44 atoms, 72 k-points, spin-polarised): from 39 s (1 step) to 86 s (5 steps) on 16 vCPUs (AMD EPYC), summing to 5.0 min.", "Our DFT code, r²SCAN single point with band energies, 3 runs (44 atoms, 72 k-points, bands at 48 k-points, spin-polarised): 66 to 88 s each on 16 vCPUs (AMD EPYC), summing to 3.8 min.", "Together these used 2.4 vCPU-hours."]}}